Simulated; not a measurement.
{"formula": "Ca4EuO(BO3)3", "space_group": "Cm", "property": "magnetic ordering temperature, exchange couplings and magnons", "method": {"name": "r²SCAN+U (U = 5.4 eV on Eu) linear response, with a classical Monte Carlo", "program": "The DFT code and UppASD 6.0.2", "known_error": "Our tests had too few crystals with such spins to give its error."}, "notes": ["These values belong to the calculated collinear order, which may well not be the real one, and another order would have others.", "The spins are turned slightly, with all the electrons free to relax, and the energy is mapped on E = −Σ J e·e over pairs of unit vectors, so a positive J favours parallel spins.", "The response is on a k-mesh of 81 points, with 192 empty bands and a smearing of 0.05 eV.", "The Curie–Weiss temperature is much rougher than an ordering temperature, and can have the wrong sign where couplings compete.", "With the same couplings, quantum spins S would have mean-field and Curie–Weiss temperatures (S + 1)/S times as large as these classical ones.", "The model leaves out the spins' dipolar energy, which matters where they order at a few kelvin.", "With a U the couplings and magnons may still be too strong. Classical spins order too low, which can hide that in the temperature.", "The remaining notes are on the crystal's structure and ground state.", "r²SCAN puts Eu's filled 4f levels too high, which narrows the gap of a compound of divalent Eu or closes it, and its volume can be 5% too small. It also binds trivalent Eu too weakly, by about 0.6 eV for each Eu atom beyond its usual error, in our test against measurement.", "Beside the open 4f shell of trivalent Ce, Eu or Yb, the gap in r²SCAN usually opens at the 4f levels, and was 4 to 8 times too narrow in our tests on five oxides.", "r²SCAN can choose the wrong magnetic order, or give one to a crystal that really has none."], "caution": "Some of these results are doubtful; see the notes after them.", "values": {"curie_temperature_K": null}, "structure": {"cell": {"a": 8.057, "b": 16.033, "c": 3.567, "beta": 101.4}, "sites": [["Ca", "4b", 0, 0.113, 0], ["Ca", "4b", 0.1246, 0.3168, 0.3321], ["Eu", "2a", 0.3587, 0, 0.6734], ["B", "2a", 0.7336, 0, 0.3737], ["B", "4b", 0.3123, 0.194, 0.7569], ["O", "2a", 0.1841, 0, 0.0874], ["O", "2a", 0.5586, 0, 0.2772], ["O", "4b", 0.1552, 0.17, 0.5595], ["O", "4b", 0.3283, 0.2687, 0.9503], ["O", "4b", 0.32, 0.4255, 0.4212], ["O", "4b", 0.4523, 0.1442, 0.756]], "relaxed_in": "r²SCAN", "starting_structure": "a calculated one from the Open Quantum Materials Database"}, "ground_state": {"method": "r²SCAN", "program": "dft", "energy_above_hull_meV_per_atom": 0, "magnetic_order": "ferromagnetic", "kind_of_order_is_decided_in_this_method": false}, "notes_on_the_results": {"notes": ["None of the figures below is given as a value, since its Eu has the moment of the trivalent ion, whose real orbital moment cancels its spin, so that the real crystal may lack the model's spins on Eu.", "In this calculation it is an insulator. Its spins are Eu 6.00 μB, with what they induce around them.", "The chief couplings in meV, each with the first atom's number of such neighbours: Eu–Eu +0.36 (2 at 3.57 Å).", "All of one atom's couplings add up to: Eu +0.72 meV. The model fades them out between 7 and 14 Å, and each sum is of the faded ones, though the chief couplings are given whole.", "Cooled in UppASD, the model ends in a spiral or canted state, under 0.01 meV per spin below this order. That gain is 0.2% of the cooled state's energy. In that state the Eu–Eu pairs at 8.06 Å that are parallel in this order have a mean cosine of −0.98, and the Eu–Eu pairs at 8.14 Å that are parallel in this order have a mean cosine of −0.98.", "In a classical Monte Carlo (UppASD) the cooled state orders at 0.09 K, against 2.8 K in mean field. That state isn't the collinear order that was calculated. Its couplings of over a twentieth of the strongest join the spins only into chains. The Monte Carlo's figure then rests on what little holds the order together, and on the shape of the sample that was simulated, so it isn't given as a value. Whether and where the real crystal orders would also depend on quantum fluctuations and on the anisotropy, which is left out. The Curie–Weiss temperature is +2.8 K.", "In our tests this response put near neighbours' couplings up to about 4 meV too far in favour of the order that it started from. With couplings as weak as these, that can decide whether the order is stable, and raise its temperature and its magnons' energies and speeds.", "The remaining notes are on the crystal's structure and ground state.", "Its Eu has a moment of about 6 μB, which marks it as trivalent, or nearly so. The real trivalent ion has no moment in its ground state, since its orbital moment, which is left out here, cancels its spin. r²SCAN also puts its one empty majority-spin 4f level at or just above the Fermi level, which closes any real gap or makes it far too narrow.", "The magnetic order is undecided, since the lowest states are too close to rank with confidence."]}, "run_times": {"this_property": ["r²SCAN+U single point (18 atoms, 81 k-points, spin-polarised, light settings): 14 s on 16 vCPUs (AMD EPYC).", "r²SCAN+U single point with exchange couplings (18 atoms, 81 k-points, spin-polarised): 3.7 min on 16 vCPUs (AMD EPYC).", "UppASD, classical Heisenberg Monte Carlo temperature scan with the model's ground state (1 spin and 21 couplings per cell, supercells of some thousands of spins): 31 s on 16 vCPUs (AMD EPYC).", "Together these used 71 vCPU-minutes."]}}